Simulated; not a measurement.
{"formula": "La2MgSnC", "space_group": "P4/mmm", "property": "relaxed structure and formation energy", "method": {"name": "r²SCAN", "program": "dft", "known_error": "On alloys and other crystals with few anions or none in our tests, it missed measured formation enthalpies by 0.05 eV per atom and volumes by 1.5% on average. Its competing phases and elements may have used any of our builds. Put on one zero, their energies agreed within 0.13 meV per atom in nine of ten, but about one magnetic run in fifty ended in another state."}, "notes": ["A learned potential took the relaxation's first steps, and DFT finished it. No distortion of lower symmetry was looked for, except any that an order of spins or orbitals brings, so the crystal may be unstable against one.", "The values with spin–orbit coupling rest on a further run, with no atom moved. All the others leave it out.", "The hull is built from a list of measured and predicted phases of these elements, in the same method. Most of those were relaxed by a learned potential and then loosely by DFT, which in a few left the potential's cell as it was.", "The states at the Fermi level are averaged over about 0.1 eV.", "Our list of phases has no other structure of this formula, so none was compared.", "r²SCAN puts grey tin, the reference for Sn, about 0.1 eV per atom too far below white tin, the metal (against the real difference in Mehl et al., arXiv:2010.07168). So a metal's formation energy can be about 0.1 eV too high for each Sn atom, as our fit to measured intermetallics also finds, with a wide scatter. That changes its energy above the hull only where elemental Sn is a competing phase."], "values": {"formation_energy_eV_per_atom": -0.5, "energy_above_hull_meV_per_atom": 58, "cohesive_energy_eV_per_atom": 4.59, "band_gap_eV": 0.0, "states_at_fermi_level_per_eV_per_atom": 0.16, "unenhanced_sommerfeld_coefficient_mJ_per_K2_per_mol_of_atoms": 0.37, "density_g_per_cm3": 5.72, "volume_Å3_per_atom": 25.14, "magnetic_order": "none", "formation_energy_with_spin_orbit_eV_per_atom": -0.503, "band_gap_with_spin_orbit_eV": 0.0, "states_at_fermi_level_with_spin_orbit_per_eV_per_atom": 0.15, "dimensions_of_bonding": 3, "is_polar": false, "nearest_neighbours_Å": {"Mg–C": 2.24, "La–C": 2.65, "La–Sn": 3.47}, "neighbours": {"La": "2 C at 2.65 Å (180° apart), 4 Mg at 3.47 Å, 4 Sn at 3.47 Å and 4 La at 3.75 Å", "Mg": "2 C at 2.24 Å (180° apart) and 8 La at 3.47 Å", "Sn": "8 La at 3.47 Å", "C": "2 Mg at 2.24 Å (180° apart) and 4 La at 2.65 Å [CMg₂La₄ octahedron]"}, "shortest_distances_of_other_pairs_Å": {"Mg–Sn": 3.75}, "lowest_mixture_of_other_formulas": [{"formula": "La4C7", "space_group": "P2_1/c", "share_of_atoms": 0.314, "formation_energy_eV_per_atom": -0.325, "structure_is_by_analogy": true}, {"formula": "La4Sn3", "space_group": "I-43d", "share_of_atoms": 0.3, "formation_energy_eV_per_atom": -0.931, "structure_is_by_analogy": true}, {"formula": "LaMgSn", "space_group": "I4/mmm", "share_of_atoms": 0.214, "formation_energy_eV_per_atom": -0.706, "structure_is_by_analogy": true}, {"formula": "LaMg3", "space_group": "Fm-3m", "share_of_atoms": 0.171, "formation_energy_eV_per_atom": -0.152, "structure_is_from": "the Materials Project"}], "energy_above_that_mixture_meV_per_atom": 58}, "structure": {"cell": {"a": 5.3, "c": 4.475}, "sites": [["La", "2e", 0, 0.5, 0.5], ["Mg", "1a", 0, 0, 0], ["Sn", "1c", 0.5, 0.5, 0], ["C", "1b", 0, 0, 0.5]], "relaxed_in": "r²SCAN", "before_relaxation": {"source": "a calculated one from the Alexandria database", "space_group": "P4/mmm", "cell": {"a": 5.28, "c": 4.497}, "sites": [["La", "2e", 0, 0.5, 0.5], ["Mg", "1a", 0, 0, 0], ["Sn", "1c", 0.5, 0.5, 0], ["C", "1b", 0, 0, 0.5]]}}, "notes_on_the_results": {"notes": ["The formation energy is relative to double hcp La, hcp Mg, grey Sn and graphite.", "No lower state came from starting with parallel spins.", "It has no gap, as the valence and conduction bands overlap, by at least 0.51 eV.", "With spin–orbit coupling it has no gap, as the valence and conduction bands overlap by at least 0.37 eV. Without it there is none, as they overlap by at least 0.51 eV. The two overlaps come from different k-points, so a change in them needn't all be the coupling's."]}, "run_times": {"relaxation_and_ground_state": ["The learned potential PET-MAD, first guess at the structure, which DFT may not use (5 atoms): 10 s on 4 vCPUs (AMD EPYC).", "r²SCAN single point, 5 runs (5 atoms): from 6 s (72 k-points, spin-polarised) to 11 s (686 k-points) on 4 vCPUs, summing to 40 s.", "r²SCAN relaxation (5 atoms, 300 k-points, 5 steps): 10 s on 4 vCPUs (AMD EPYC).", "r²SCAN single point with band energies, 3 runs (5 atoms, 360 k-points): from 7 s (bands at 20 k-points) to 12 s (bands at 183 k-points) on 4 vCPUs (AMD EPYC), summing to 29 s.", "r²SCAN single point with band energies (5 atoms, 360 k-points, bands at 526 k-points): 8 s on 16 vCPUs (AMD EPYC).", "r²SCAN single point with density of states (5 atoms, 224 k-points, 1,792-point k-mesh for the density of states): 13 s on 4 vCPUs (AMD EPYC).", "r²SCAN+SOC single point with density of states (5 atoms, 224 k-points, 1,792-point k-mesh for the density of states): 13 s on 16 vCPUs (AMD EPYC).", "r²SCAN+SOC single point with band energies (5 atoms, 224 k-points, bands at 10 k-points): 17 s on 4 vCPUs (AMD EPYC).", "Together these used 14 vCPU-minutes."]}}